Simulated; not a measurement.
{"formula": "KY2CuS4", "space_group": "Cmcm", "property": "electric field gradients and quadrupole couplings", "method": {"name": "r²SCAN", "program": "dft", "known_error": "In our tests on 74 crystals, 83 quadrupole couplings of various elements lay typically 10% from the measured ones, and within 25% four times in five, though small ones can be far off."}, "notes": ["The gradients are for atoms at rest. Vzz is the tensor's principal value of largest size. A coupling is the size of eQVzz/h, for the isotope's tabulated quadrupole moment Q (Stone, IAEA, INDC(NDS)-0833, 2021). A site's number counts its element's sites in the structure's order.", "The remaining notes are on the crystal's structure and ground state.", "r²SCAN puts Cu's and Ag's filled d levels too high, so such a compound's gap is typically 0.6 to 1.1 eV too narrow, and can close."], "caution": "Some of these results are doubtful; see the notes after them.", "values": {"sites": {"K": {"Vzz_1e21_V_per_m2": 0.69, "asymmetry": 0.62, "isotope": "39K", "quadrupole_coupling_size_MHz": 1.01, "highest_NQR_line_MHz": 0.537}, "Y": {"Vzz_1e21_V_per_m2": 1.01, "asymmetry": 0.33}, "Cu": {"Vzz_1e21_V_per_m2": -2.56, "asymmetry": 0.92, "Vzz_axis": "along a", "isotope": "63Cu", "quadrupole_coupling_size_MHz": 13.6, "highest_NQR_line_MHz": 7.72}, "S1": {"Vzz_1e21_V_per_m2": -2.58, "asymmetry": 0.59, "isotope": "33S", "quadrupole_coupling_size_MHz": 4.32, "highest_NQR_line_MHz": 2.29}, "S2": {"Vzz_1e21_V_per_m2": 4.85, "asymmetry": 0.29, "isotope": "33S", "quadrupole_coupling_size_MHz": 8.14, "highest_NQR_line_MHz": 4.12}, "S3": {"Vzz_1e21_V_per_m2": 3.68, "asymmetry": 0.21, "isotope": "33S", "quadrupole_coupling_size_MHz": 6.17, "highest_NQR_line_MHz": 3.11}}}, "structure": {"cell": {"a": 3.951, "b": 13.459, "c": 13.687}, "sites": [["K", "4c", 0, 0.1089, 0.25], ["Y", "8f", 0, 0.3655, 0.0627], ["Cu", "4c", 0, 0.8371, 0.25], ["S", "4a", 0, 0, 0], ["S", "4c", 0, 0.4304, 0.25], ["S", "8f", 0, 0.2631, 0.6117]], "relaxed_in": "r²SCAN", "starting_structure": "a measured one from the Crystallography Open Database"}, "ground_state": {"method": "r²SCAN", "program": "dft", "energy_above_hull_meV_per_atom": 0, "magnetic_order": "none"}, "notes_on_the_results": {"notes": ["By Löwdin's projections, Cu's d orbitals hold 9.78 electrons, and dxy + dx²−y² − (dxz + dyz)/2 − dz² is −0.02, with z along the axis of Vzz. These counts move charge from anions to cations, so they compare only between sites with like neighbours, and to about 0.03 electron. A positive imbalance makes Vzz more positive, but uneven p orbitals, which aren't counted, often outweigh it.", "Where the asymmetry is near 1, Vzz's sign and axis say little."]}, "run_times": {"this_property": ["r²SCAN single point with electric field gradients (16 atoms, 180 k-points): 10 s on 16 vCPUs (AMD EPYC).", "r²SCAN single point (16 atoms, 180 k-points): 12 s on 16 vCPUs (AMD EPYC).", "Together these used 5.9 vCPU-minutes."]}}